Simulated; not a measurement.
{"formula": "Li", "space_group": "Im-3m", "property": "relaxed structure and ground state", "method": {"name": "PBEsol", "program": "dft", "in_general": "The crystal is relaxed with density functional theory in a plane-wave PAW code, using PBEsol, a GGA functional, with spin. DFT starts from a learned potential's guess (PET-MAD or PET-OMat) where that lies near the starting structure, and from the starting structure too where the guess goes far. A few collinear magnetic orders are tried wherever a moment survives, and the relaxation keeps the starting symmetry unless such an order lowers it. All this is at 0 K, for perfectly ordered crystals, without zero-point energy, spin–orbit coupling, a Hubbard U or long-range dispersion forces."}, "structure": {"cell": {"a": 3.434}, "sites": [["Li", "2a", 0, 0, 0]], "relaxed_in": "PBEsol", "starting_structure": "a measured one from the Crystallography Open Database", "before_relaxation": {"space_group": "Im-3m", "cell": {"a": 3.509}, "sites": [["Li", "2a", 0, 0, 0]]}}, "values": {"volume_Å3_per_atom": 20.25, "density_g_per_cm3": 0.57, "formation_energy_eV_per_atom": 0.0, "band_gap_eV": 0.0, "magnetic_order": "none"}, "measured": ["Measured at 293 K: a = 3.509 Å (Covington and Montgomery, The Journal of Chemical Physics, 1957; COD 9012448). The relaxed volume is 6.3% smaller."], "notes_on_the_results": {"notes": ["Relaxed Li: space group Im-3m, 1 atom in the primitive cell, 20.25 Å³ per atom, 0.57 g/cm³", "Neighbours: Li has 14 Li (8 at 2.97 and 6 at 3.43 Å).", "Formation energy: 0.000 eV per atom, from bcc Li (space group Im-3m).", "Magnetism: no moments survive from a start with parallel spins. The first, coarse run had moments, which died in the relaxation.", "Band gap (PBEsol): none, so it is a metal. The density of states at the Fermi level, averaged over about 0.1 eV, is 0.47 per eV per atom."]}, "run_times": {"this_calculation": ["PBEsol single point (1 atom, 8×8×8 k-mesh, spin-polarised): 1 s on 4 vCPUs (AMD EPYC).", "PBEsol relaxation, 3 runs (1 atom): from 2 s (22×22×22 k-mesh, 3 steps) to 3 s (16×16×16 k-mesh, spin-polarised, 5 steps) on 4 vCPUs (AMD EPYC), summing to 8 s.", "PBEsol single point with band energies (1 atom, 13×13×13 k-mesh, bands at 331 k-points): 1 s on 4 vCPUs (AMD EPYC).", "Together these used 40 vCPU-seconds."]}}